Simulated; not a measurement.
{"formula": "Cs3Tl(SO4)2", "space_group": "P-3m1", "property": "effective masses", "method": {"name": "r²SCAN without spin–orbit coupling or phonons, as the bare bands' conductivity masses, averaged over each edge's carriers at 300 K", "program": "The DFT code and BoltzTraP2 26.3.1"}, "notes": ["A carrier's mass is the harmonic mean over directions.", "The distance to the next band is the least at one k-point, among the states within 0.1 eV of the edge.", "Spin–orbit coupling on its heavy atoms can change the masses markedly.", "The remaining notes are on the crystal's structure and ground state.", "The gap in r²SCAN is typically 20 to 30% too narrow, by our tests.", "With spin–orbit coupling a gap in r²SCAN is usually too narrow, so it needn't be nearer the real one than the gap without."], "caution": "Some of these results are doubtful; see the notes after them.", "values": {"electron_mass_mₑ": 0.61, "electron_masses_by_direction_mₑ": {"in the ab plane": 0.66, "along c": 0.54}, "electron_density_of_states_mass_mₑ": 0.6, "effective_density_of_conduction_states_at_300_K_per_cm3": 1.2e+19, "conduction_bottom_at": "A", "distance_to_the_next_conduction_band_eV": 0.53, "hole_mass_mₑ": 5.7, "hole_masses_by_direction_mₑ": {"in the ab plane": 4.6, "along c": 12}, "hole_density_of_states_mass_mₑ": 7.1, "effective_density_of_valence_states_at_300_K_per_cm3": 4.7e+20, "valence_top_at": "H", "distance_to_the_next_valence_band_eV": 0.01}, "structure": {"cell": {"a": 6.299, "c": 8.14}, "sites": [["Cs", "1a", 0, 0, 0], ["Cs", "2d", "1/3", "2/3", 0.316], ["Tl", "1b", 0, 0, 0.5], ["S", "2d", "1/3", "2/3", 0.7714], ["O", "2d", "1/3", "2/3", 0.9516], ["O", "6i", 0.205, 0.795, 0.7075]], "relaxed_in": "r²SCAN", "starting_structure": "a calculated one, made by putting other elements into a structure from the Materials Project or the Crystallography Open Database and relaxing it with the learned potential PET-OMat"}, "ground_state": {"method": "r²SCAN", "program": "dft", "energy_above_hull_meV_per_atom": 20, "magnetic_order": "none"}, "notes_on_the_results": {"on_the_method": {"known_error": "We have no test on bands as narrow as its holes', whose masses depend strongly on the functional, and whose real carriers often hop as small polarons."}}, "run_times": {"this_property": ["r²SCAN single point with band energies, 2 runs (14 atoms, 36 k-points): 8 s (bands at 31 k-points) and 20 s (bands at 50 k-points) on 4 vCPUs.", "r²SCAN single point with band energies, 3 runs (14 atoms, 36 k-points): from 10 s (bands at 320 k-points) to 18 s (bands at 190 k-points) on 16 vCPUs (Intel Xeon), summing to 44 s.", "BoltzTraP2, band interpolation and Boltzmann transport (14 atoms, 7 bands, 231 irreducible k-points): 5 s on 4 vCPUs (AMD EPYC).", "Together these used 14 vCPU-minutes."]}}